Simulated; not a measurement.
{"formula": "ZnMnAl4Se8", "space_group": "C2", "property": "orbital make-up of the electronic states", "method": {"name": "r²SCAN, with Löwdin's projections of the states", "program": "our DFT code", "known_error": "In our tests on 61 crystals, our DFT code and VASP agreed within 0.05 eV on a centre and 1 point on a share nine times in ten, but another choice of orbitals often changes a share by 10 to 60% of itself, and typically moves a centre by 0.1 eV, or by 0.3 for an early metal's d and 0.7 for a metal's p."}, "notes": ["Our DFT code projects the states on free atoms' orbitals, made orthogonal by Löwdin's method, and our own script averages over energy, so counts and shares are approximate.", "A shell's centre is the mean energy of the middle 80% of its filled states, over all its element's atoms, and its marks are the means around their 10% and 90% points. Its count includes its share of the bonds, so a formally empty shell has one too.", "In our tests against measurement (in arXiv:1505.05245 and arXiv:2007.11150), r²SCAN put the d states of Zn and Cd 1.6 to 3.2 eV too high.", "Energies are from the valence-band top, and states are counted down to −12 eV, or −17 for Zn 3d, Al 3p and Se 4p. A shell may have gaps between its marks, so its centre is a mean and needn't be a level. Weight in a distant band can pull a mark far out, and the centre too.", "The shares of the highest filled and the lowest empty state are means over any states that are degenerate with them. Those within 0.3 eV can differ, since a flatter band nearby can outweigh that state.", "The rest of the states lies in shells that aren't named, such as most elements' outer s, or in no orbital, as between the atoms. At the lowest empty state it is so large that the named shells are a poor description. Most metals' empty p shells aren't projected on, so their neighbours' counts and shares take in part of that weight.", "These states are calculated without spin–orbit coupling, which would split Se 4p.", "The remaining notes are on the crystal's structure and ground state.", "r²SCAN can choose the wrong magnetic order, or give one to a crystal that really has none."], "caution": "The crystal's structure or ground state is in some doubt; see the notes after the results.", "structure": {"cell": {"a": 7.966, "b": 10.873, "c": 7.969, "beta": 89.98}, "sites": [["Zn", "2a", 0, 0, 0], ["Mn", "2b", 0, 0.5009, 0.5], ["Al", "2a", 0, 0.5012, 0], ["Al", "2b", 0, 0.9996, 0.5], ["Al", "4c", 0.2494, 0.7504, 0.247], ["Se", "4c", 0.0031, 0.1305, 0.2554], ["Se", "4c", 0.0057, 0.6341, 0.7608], ["Se", "4c", 0.2402, 0.8665, 0.5027], ["Se", "4c", 0.2437, 0.3704, 0.0057]], "relaxed_in": "r²SCAN", "starting_structure": "a guess, made by putting other elements into another crystal's structure, and relaxing or resizing it with learned potentials"}, "values": {"filled_shells": {"Zn 3d": {"electrons_per_atom": 10.0, "centre_eV": -6.32, "lower_mark_eV": -6.4, "upper_mark_eV": -5.9}, "Mn 3d": {"electrons_per_atom": 5.3, "centre_eV": -2.41, "lower_mark_eV": -3.5, "upper_mark_eV": -0.6}, "Al 3p": {"electrons_per_atom": 1.7, "centre_eV": null, "lower_mark_eV": null, "upper_mark_eV": -1.5}, "Se 4p": {"electrons_per_atom": 4.7, "centre_eV": -2.25, "lower_mark_eV": -4.8, "upper_mark_eV": -0.5}}, "shares_within_0.3_eV_of_the_valence_band_top_percent": {"Se 4p": 80, "Mn 3d": 14, "Al 3p": 2, "the rest": 4}, "shares_within_0.3_eV_of_the_conduction_band_bottom_percent": {"Mn 3d": 67, "Al 3p": 10, "Se 4p": 5, "the rest": 17}, "shares_of_the_highest_filled_state_percent": {"Se 4p": 79, "Mn 3d": 15, "Al 3p": 3, "the rest": 4}, "shares_of_the_lowest_empty_state_percent": {"Mn 3d": 14, "Se 4p": 11, "Al 3p": 4, "the rest": 70}}, "ground_state": {"method": "r²SCAN", "program": "our DFT code", "energy_above_hull_meV_per_atom": 1, "magnetic_order": "antiferromagnetic"}, "notes_on_the_results": {"notes": ["Part of Al 3p lies far down, among the s bands, which pull its lower mark down to −12.6 eV, and can pull its centre too, which comes out at −5.67 eV, so neither is given as a value.", "The remaining notes are on the crystal's structure and ground state.", "Without a U, the gap in r²SCAN of a compound with moments on an open d shell can be several times too narrow."]}, "run_times": {"this_property": ["Our DFT code, r²SCAN single point with density of states (28 atoms, 36 k-points, 324-point k-mesh for the density of states, spin-polarised): 6.8 min on 16 vCPUs (AMD EPYC)."]}}